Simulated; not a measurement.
{"formula": "KPu2Br5", "space_group": "Immm", "property": "relaxed structure and formation energy", "method": {"name": "r²SCAN+rVV10", "program": "dft", "known_error": "On compounds of Pa to Cm in our tests, with or without rVV10, it missed over 50 measured formation enthalpies by 0.07 to 0.08 eV per atom and 147 volumes by 2.2% on average."}, "notes": ["A learned potential took the relaxation's first steps, and DFT finished it. No distortion of lower symmetry was looked for, except any that an order of spins or orbitals brings, so the crystal may be unstable against one.", "The values with spin–orbit coupling rest on a further run, with no atom moved and the spins started along c. All the others leave it out. With Pa to Cm we haven't tested the coupling's effect on the formation energy against measurement, and it can differ much between functionals and between programs.", "The hull is built from a list of measured and predicted phases of these elements, in the same method. Most of those were relaxed by a learned potential and then loosely by DFT, which in a few left the potential's cell as it was.", "In our tests the cohesive energies of Th to Cm missed by up to 1 eV per atom.", "The density takes Pu's mass number as 244.", "A label such as Br1 counts that element's sites, in the structure's order.", "The formation energy is relative to bcc K, distorted δ-Pu (not its usual form, antiferromagnetic in r²SCAN+rVV10, unlike the real metal) and solid Br₂.", "Our list of phases has no other structure of this formula, so none was compared.", "A partly filled 5f shell has several states in r²SCAN, and a calculation can end in one that is up to 0.1 eV per atom above the lowest, with another gap and another ranking of the magnetic orders. In our tests, r²SCAN put plutonium's dihalides, Pu₂Cl₅ and Pu₂Br₅ 50 to 150 meV per atom below mixtures of the metal and the trihalide. That is doubtful, since a study of the phase diagram of Pu and PuCl₃ found no lower chloride (Los Alamos report LADC-5728).", "The moments on plutonium are the spins alone, without the orbital moment, which opposes the spin and is usually as large or larger. The real moments on plutonium, and their order, may be quite different, or they may vanish. With five 5f electrons plutonium's real moment is about 1 μB at most, and with six it is zero, so a larger spin here doesn't mean a larger real moment.", "Plutonium has no stable isotope, so this crystal is radioactive.", "Its gap is called direct or indirect in the zone of the magnetic cell, which is twice as large as the crystal's primitive cell and folds its bands. r²SCAN puts the filled 5f levels of plutonium too high and the empty ones too low, so the real gap may be much wider than r²SCAN's, as it was by 1.5 to 2 eV in our tests of three dioxides.", "With spin–orbit coupling a gap in r²SCAN+rVV10 is usually too narrow, so it needn't be nearer the real one than the gap without.", "r²SCAN+rVV10 can choose the wrong magnetic order, or give one to a crystal that really has none."], "caution": "Some of these results are doubtful; see the notes after them.", "structure": {"cell": {"a": 3.875, "b": 8.143, "c": 15.319}, "sites": [["K", "2a", 0, 0, 0], ["Pu", "4j", 0.5, 0, 0.3098], ["Br", "2d", 0.5, 0, 0.5], ["Br", "8l", 0, 0.2837, 0.3534]], "relaxed_in": "r²SCAN+rVV10", "before_relaxation": {"source": "a calculated one from the Alexandria database", "space_group": "Immm", "cell": {"a": 4.407, "b": 7.577, "c": 15.633}, "sites": [["K", "2a", 0, 0, 0], ["Pu", "4j", 0.5, 0, 0.3105], ["Br", "2d", 0.5, 0, 0.5], ["Br", "8l", 0, 0.2668, 0.3499]]}}, "values": {"formation_energy_eV_per_atom": -1.842, "energy_above_hull_meV_per_atom": 15, "cohesive_energy_eV_per_atom": 3.81, "band_gap_eV": 0.43, "gap_is_direct": false, "least_direct_gap_eV": 0.58, "density_g_per_cm3": 6.37, "volume_Å3_per_atom": 30.21, "magnetic_order": "antiferromagnetic", "kind_of_order_is_decided_in_this_method": false, "net_moment_μB_per_formula_unit": 0.0, "formation_energy_with_spin_orbit_eV_per_atom": -1.773, "band_gap_with_spin_orbit_eV": 0.31, "dimensions_of_bonding": 3, "is_polar": false, "nearest_neighbours_Å": {"Pu–Br": 2.91, "K–Br": 3.45}, "neighbours": {"K": "10 Br (8 at 3.45 and 2 at 4.07 Å) and 2 K at 3.87 Å", "Pu": "7 Br (1 at 2.91, 2 at 3.06 and 4 at 3.09 Å)", "Br1": "2 Pu at 2.91 Å (180° apart) and 2 K at 4.07 Å", "Br2": "3 Pu (1 at 3.06 and 2 at 3.09 Å) and 2 K at 3.45 Å"}, "shortest_distances_of_other_pairs_Å": {"Pu–Pu": 3.87}, "lowest_mixture_of_other_formulas": [{"formula": "K2PuBr5", "space_group": "Pnma", "share_of_atoms": 0.5, "formation_energy_eV_per_atom": -2.012, "structure_is_by_analogy": true}, {"formula": "Pu3Br7", "space_group": "P6_3mc", "share_of_atoms": 0.446, "formation_energy_eV_per_atom": -1.907, "structure_is_from": "Alexandria"}, {"formula": "Pu", "share_of_atoms": 0.054}], "energy_above_that_mixture_meV_per_atom": 15}, "notes_on_the_results": {"notes": ["Through its 7 Br, Pu shares edges with 6 Pu, and a corner with 1 Pu. That count leaves out K.", "The magnetic order is undecided, since the lowest states are too close to rank with confidence.", "The gap depends on the order: in r²SCAN+rVV10 and on the same k-points, another state, with a net moment of 12.0 μB per formula unit, has a gap that is 0.12 eV narrower.", "Spin–orbit coupling changes the gap by at most a third, and on average narrows the direct gaps by under a third of the least one, so the bands are taken not to be inverted by it."]}, "run_times": {"relaxation_and_ground_state": ["The learned potential PET-OMat, first guess at the structure, which DFT may not use (8 atoms): 7 s on 4 vCPUs (Intel Xeon).", "r²SCAN+rVV10 single point, 13 runs (spin-polarised): from 28 s (8 atoms, 64 k-points, light settings) to 2.1 min (8 atoms, 160 k-points) on 4 vCPUs (Intel Xeon), summing to 13 min.", "r²SCAN+rVV10 single point, 10 runs (spin-polarised): from 22 s (16 atoms, 40 k-points, light settings) to 3.1 min (16 atoms, 120 k-points) on 16 vCPUs, summing to 9.5 min.", "r²SCAN+rVV10 relaxation, 2 runs (8 atoms, 80 k-points, spin-polarised): 33 s (2 steps) and 3.3 min (13 steps) on 16 vCPUs.", "r²SCAN+rVV10 single point with band energies, 3 runs (16 atoms, spin-polarised): from 66 s (40 k-points, bands at 17 k-points) to 2.0 min (120 k-points, bands at 99 k-points) on 16 vCPUs, summing to 4.8 min.", "r²SCAN+rVV10+SOC single point with band energies, 2 runs (16 atoms, 40 k-points): 9.1 min (bands at 17 k-points) and 37 min (with a search for the band edges over many further k-points) on 16 vCPUs (Intel Xeon).", "Together these used 18 vCPU-hours."]}}